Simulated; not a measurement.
{"formula": "Rh4Zn2SnGe", "space_group": "P4/mmm", "property": "band gap", "method": {"name": "HSE06, without phonons or spin–orbit coupling", "program": "dft", "known_error": "In our tests HSE06 closed several narrow gaps, of up to 0.3 eV, and an optical one of 0.75 eV. A zero can also be false where the real crystal has a lower symmetry."}, "structure": {"cell": {"a": 4.189, "c": 6.471}, "sites": [["Rh", "4i", 0, 0.5, 0.2343], ["Zn", "1a", 0, 0, 0], ["Zn", "1d", 0.5, 0.5, 0.5], ["Sn", "1b", 0, 0, 0.5], ["Ge", "1c", 0.5, 0.5, 0]], "relaxed_in": "r²SCAN", "starting_structure": "a calculated one from the Open Quantum Materials Database"}, "values": {"band_gap_eV": 0.0, "band_gap_with_spin_orbit_eV": null}, "ground_state": {"method": "r²SCAN", "program": "dft", "energy_above_hull_meV_per_atom": 37, "band_gap_eV": 0.0, "band_gap_with_spin_orbit_eV": 0.0, "magnetic_order": "none"}, "notes_on_the_results": {"notes": ["HSE06 with spin–orbit coupling wasn't run, since so plain a metal would have no gap with it either."]}, "run_times": {"this_property": ["HSE06 single point with band energies (8 atoms, 245 k-points, bands at 7 k-points): 27 s on 16 vCPUs (AMD EPYC)."]}}